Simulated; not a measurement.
{"title": "Diffusion of Sc through W₂C, by W vacancies", "series": ["Guests in W₂C, on the W site", "Sc in conducting carbides, on a metal's site"], "method": "Plane-wave PAW DFT in our DFT code, in a neutral periodic cell of the ideal crystal, of fixed size, at 0 K, with no zero-point energy or spin–orbit coupling. The learned potential PET-OMat-S 1.0 proposed starting structures, and gives none of the values. r²SCAN relaxed them with quicker settings: a 2×2×2 k-mesh, a smearing of 0.2 eV, coarser grids, larger cores for a host's late metals, and plane waves that fade out around 390 eV. r²SCAN's energies are single points at those structures, on a 6×6×6 mesh (interpolated from a coarser one) with that cutoff at 390 eV and a search for lower electronic and magnetic states, and are extrapolated from a smearing of 0.1 eV to none. PBEsol, RPBE and optB86b-vdW gave single points on the coarse mesh, with spin only where r²SCAN has moments and with those structures stretched to each one's own lattice, and take r²SCAN's correction for the mesh.", "search": "The potential found 24 forms and tried 107 paths between them. r²SCAN then made 21 relaxations, screened the saddles that could matter by single points, and made 20 climbing-image elastic bands, from bent starts. No saddle's vibrations were calculated. The search allows one vacancy, within 5.3 Å of the guest, and at most one host atom on a wrong site, so it leaves out clusters of vacancies. This is diffusion through the perfect lattice, while in a real film grain boundaries are often much faster.", "definitions": "The migration barrier is the highest saddle of the lowest path found on which the guest can travel without end, over the defect's lowest form. The pair has to travel as a whole, so the vacancy must also get round the guest, or leave it and come back. A binding energy is positive where the two attract. The activation energies are the highest saddle over the lone guest on its site, with and without the cost of making the vacancy, and hold at low temperature while few guests are paired. But where a vacancy costs less than the binding energy, most guests on these sites are paired in equilibrium, so the one with equilibrium vacancies counts from the pair, and equals the migration barrier. Clusters aren't allowed for. A guest that prefers another sort of site has to pay that difference too. A removed host atom goes to a reservoir at either of two limits. Each is where the host meets that pure element (body-centred cubic W; diamond) or, if that comes first, where the other element's vacancies cost nothing. Each method has its own limits, which are named as in r²SCAN. These are outer bounds, which ignore antisites, the host's other compounds and any that the guest would form. A relaxation volume is by how much the defect would swell the crystal at a fixed shape (which the bulk modulus also assumes), and directions are on the conventional cell's three axes.", "known_errors": "Against measurements, the main method's activation energies with equilibrium vacancies, taken at a pure element's chemical potential or midway between the two and not at these records' narrower limits, were 51% off on average (2.25 eV, and at worst 101% too high, for Mo in MoSi₂) for 10 cases in TiC, ZrC, NbC, NiAl, MoSi₂, TiSi₂, CoSi₂ and TiN, and 9 were too high. That misses our mark for the values. The other functionals erred alike. The cell's size and the search's limits explain a part. The rest, which wasn't tested, is probably that real samples are off stoichiometry, and diffuse by clusters of defects or along boundaries. So diffusion in a real film may be many decades faster. The barrier wasn't checked apart from the other terms. In tests, a final mesh 1.6 times as dense moved 9 barriers by 0.01 eV on average (0.4% of their size, and 0.03 eV at most), and 21 vacancies' formation energies by 0.03 eV on average (1.4% of their size, and 0.13 eV at most). Cells of twice the size moved 14 barriers by 0.09 eV on average (3.0% of their size, and 0.39 eV at most), and 12 vacancies' formation energies by 0.07 eV on average (2.3% of their size, and 0.29 eV at most). VASP in our DFT code's place moved 7 barriers by 0.01 eV on average (0.3% of their size, and 0.02 eV at most), and 4 vacancies' formation energies by 0.01 eV on average (0.3% of their size, and 0.02 eV at most). The search can miss a lower path or form. Of 53 routes that a test searched again, twice as hard and with other potentials, 4 ended with a saddle or a resting form over 0.1 eV lower, and 2 with one that much higher, by up to 23% of the barrier. Binding energies are less sure in proportion. The denser mesh moved 7 of them by 0.03 eV on average (9% of their size, and 0.06 eV at most), and the larger cells moved 10 by 0.04 eV (10%, and 0.14 eV at most).", "host": {"name": "W₂C", "structure": "ε-Fe₂N type, a hexagonal metal with half its octahedral holes filled", "space_group": "P-31m (162)", "r²SCAN lattice constants, Å": [5.226, 5.226, 4.745], "r²SCAN bulk modulus, GPa": 352, "supercell": "108 sites, at least 11.48 Å from their images", "formation energy, eV per atom": {"r²SCAN": -0.03, "PBEsol": -0.08, "RPBE": -0.05, "optB86b-vdW": -0.07}, "r²SCAN mean Bader charges, e": {"W": 0.89, "C": -1.78}, "r²SCAN chemical potentials, in eV from the pure elements'": {"W-rich": {"W": 0.0, "C": -0.08}, "C-rich": {"W": -0.04, "C": 0.0}}}, "values": {"migration barrier, eV": {"r²SCAN": 3.2, "PBEsol": 3.27, "RPBE": 3.14, "optB86b-vdW": 3.1}, "vacancy's formation energy, eV": {"against pure W": {"r²SCAN": 1.42, "PBEsol": 1.89, "RPBE": 1.39, "optB86b-vdW": 1.73}, "W-rich": {"r²SCAN": 1.42, "PBEsol": 1.87, "RPBE": 1.37, "optB86b-vdW": 1.7}, "C-rich": {"r²SCAN": 1.38, "PBEsol": 1.76, "RPBE": 1.31, "optB86b-vdW": 1.63}}, "activation energy with equilibrium vacancies, eV": {"W-rich": {"r²SCAN": 4.53, "PBEsol": 5.08, "RPBE": 4.44, "optB86b-vdW": 4.74}, "C-rich": {"r²SCAN": 4.49, "PBEsol": 4.97, "RPBE": 4.39, "optB86b-vdW": 4.66}}, "binding energy of the lowest pair, eV": {"r²SCAN": 0.09, "PBEsol": 0.06, "RPBE": 0.07, "optB86b-vdW": 0.06}, "activation energy at a fixed concentration of vacancies, eV": {"r²SCAN": 3.11, "PBEsol": 3.21, "RPBE": 3.07, "optB86b-vdW": 3.04}, "r²SCAN binding energy of a pair 5.17 Å apart, partly with the quicker settings, eV": -0.01, "the path's highest hop that moves the guest": {"in which": "the guest moves 2.85 Å", "its top over the lowest pair, eV": {"r²SCAN": 2.33, "PBEsol": 2.4, "RPBE": 2.26, "optB86b-vdW": 2.31}}, "directions": "That barrier is for travel within the (0 0 1) plane or any equivalent. A vacancy that goes further than 5.3 Å from the guest wasn't tried, and might open more directions at that barrier.", "migration barrier in all three dimensions (an upper bound), eV": {"r²SCAN": 3.28, "PBEsol": 3.43, "RPBE": 3.23, "optB86b-vdW": 3.27}, "agreement": "r²SCAN, PBEsol, RPBE and optB86b-vdW put the migration barrier from 3.10 to 3.27 eV, a spread of 5% of r²SCAN's value."}, "rates": {"about": "Each is log₁₀ of a rate in s⁻¹, as ν exp(−E/kT) with that functional's energy. ν is 3.1 THz, the frequency in a sine-shaped well of the limiting hop's r²SCAN height, length and mass. That leaves out the entropy and the number of equivalent hops, which can add two or more decades, and an error of 0.1 eV is 0.75 decades at 400 °C.", "one pair's passages over the highest saddle": {"100 °C": {"r²SCAN": -30.7, "PBEsol": -31.7, "RPBE": -30.0, "optB86b-vdW": -29.4}, "400 °C": {"r²SCAN": -11.4, "PBEsol": -12.0, "RPBE": -11.1, "optB86b-vdW": -10.7}, "800 °C": {"r²SCAN": -2.5, "PBEsol": -2.9, "RPBE": -2.3, "optB86b-vdW": -2.1}}}, "the lowest form, in r²SCAN": {"form": "The guest is on a site of W, 0.03 Å from its centre. Empty site: W (4.2 Å from the guest).", "guest's nearest atoms' distances, Å": {"C": [2.17, 2.18, 2.18]}, "guest's Bader charge, e": 1.55, "guest's Bader volume, Å³": 9.2, "guest's moment, μB": 0.0, "relaxation volume, Å³": -0.6, "atoms around the guest (x y z from it, Å)": "C -0.92 -1.59 1.15; C 1.79 0.01 -1.25; C -0.88 1.56 -1.25; W -1.73 -0.04 2.34; W 0.83 -1.52 2.34; W 0.90 1.55 2.38; W 0.89 1.54 -2.41; W -1.75 0.08 -2.50; W 0.94 -1.47 -2.50; W -2.63 1.54 -0.07; W 2.65 -1.50 -0.07; W -0.02 3.05 -0.02; W 2.65 1.51 -0.02; W -2.72 -1.56 0.03; W 0.01 -3.13 0.03"}, "the highest saddle, in r²SCAN": {"on a hop in which": "an atom of W moves 2.99 Å", "that atom's nearest atoms' distances, Å": {"C": [2.02, 2.21, 2.48], "W": [2.48]}, "guest's nearest atoms' distances, Å": {"C": [2.17, 2.18, 2.19]}, "guest's Bader charge, e": 1.55, "guest's Bader volume, Å³": 9.2, "guest's moment, μB": 0.0, "relaxation volume, Å³": 1.8, "atoms around the guest (x y z from it, Å)": "C -0.92 -1.59 1.15; C -0.90 1.55 -1.25; C 1.80 0.03 -1.23; W 0.82 -1.52 2.35; W -1.73 -0.04 2.35; W 0.89 1.56 2.37; W 0.87 1.54 -2.40; W 0.98 -1.40 -2.52; W 2.64 1.51 -0.02; W 2.62 -1.55 -0.10; W -1.77 0.08 -2.49; W -0.05 3.05 0.00; W -2.65 1.55 -0.07; W 0.04 -3.12 0.01; W -2.72 -1.56 0.02"}, "path": {"about": "Energies here are r²SCAN's with the quicker settings, over form A, which is the lowest with the final ones. These hops can be repeated without end, and each round advances the guest by 4.53 Å along [1 -1 0] on average.", "forms": {"A": {"energy, eV": 0.0, "form": "The guest is on a site of W, 0.03 Å from its centre. Empty site: W (4.2 Å from the guest)."}, "B": {"energy, eV": 0.15, "form": "The guest is on a site of W, 0.04 Å from its centre. Empty site: W (5.2 Å from the guest)."}, "C": {"energy, eV": 0.15, "form": "The guest is on a site of W, 0.05 Å from its centre. Empty site: W (5.3 Å from the guest)."}, "D": {"energy, eV": 0.15, "form": "The guest is on a site of W, 0.05 Å from its centre. Empty site: W (5.2 Å from the guest)."}, "E": {"energy, eV": 0.1, "form": "The guest is on a site of W, 0.04 Å from its centre. Empty site: W (5.2 Å from the guest)."}, "F": {"energy, eV": 0.32, "form": "The guest is on a site of W, 0.1 Å from its centre. Empty site: W (2.9 Å from the guest)."}, "G": {"energy, eV": 0.35, "form": "The guest is on a site of W, 0.11 Å from its centre. Empty site: W (2.9 Å from the guest)."}, "H": {"energy, eV": 0.19, "form": "The guest is on a site of W, 0.11 Å from its centre. Empty site: W (2.8 Å from the guest)."}}, "hops": [{"from": "A", "to": "B", "in which": "an atom of W moves 2.99 Å", "top, eV": 3.2}, {"from": "B", "to": "C", "in which": "an atom of W moves 2.98 Å", "top, eV": null, "note": "Its top wasn't converged in DFT, but was judged to lie below the highest."}, {"from": "C", "to": "D", "in which": "an atom of W moves 2.8 Å", "top, eV": 2.21}, {"from": "D", "to": "E", "in which": "an atom of W moves 3.02 Å", "top, eV": 3.13}, {"from": "E", "to": "F", "in which": "an atom of W moves 2.81 Å", "top, eV": 2.28}, {"from": "F", "to": "G", "in which": "the guest moves 2.85 Å", "top, eV": 2.33}, {"from": "G", "to": "H", "in which": "an atom of W moves 2.96 Å", "top, eV": 3.03}, {"from": "H", "to": "H", "in which": "the guest moves 2.72 Å", "top, eV": 0.98}, {"from": "H", "to": "G", "in which": "an atom of W moves 2.96 Å", "top, eV": 3.03}, {"from": "G", "to": "F", "in which": "the guest moves 2.85 Å", "top, eV": 2.33}, {"from": "F", "to": "E", "in which": "an atom of W moves 2.81 Å", "top, eV": 2.28}, {"from": "E", "to": "D", "in which": "an atom of W moves 3.02 Å", "top, eV": 3.13}, {"from": "D", "to": "C", "in which": "an atom of W moves 2.8 Å", "top, eV": 2.21}, {"from": "C", "to": "B", "in which": "an atom of W moves 2.98 Å", "top, eV": null, "note": "Its top wasn't converged in DFT, but was judged to lie below the highest."}, {"from": "B", "to": "A", "in which": "an atom of W moves 2.99 Å", "top, eV": 3.2}]}, "run_times": ["r²SCAN relaxation of the perfect supercell, in our DFT code (108 atoms): 67 s on 16 vCPUs (AMD EPYC).", "r²SCAN single points at the full cutoff, on the fine mesh with a search for lower electronic states, and on the coarse mesh, in our DFT code, 2 runs (107 to 108 atoms): 390 to 398 s each on 32 vCPUs (AMD EPYC, Intel Xeon).", "single points in PBEsol, RPBE, optB86b-vdW, in our DFT code, 2 runs (107 to 108 atoms): 149 to 164 s each on 8 vCPUs (AMD EPYC).", "relaxations of a reference crystal or molecule in each functional, in our DFT code, 8 runs (1 to 9 atoms): 4 to 70 s each on 8 vCPUs (AMD EPYC).", "a search for forms and paths with the learned potential PET-OMat-S 1.0, which only proposes structures (107 atoms): 652 s on 8 vCPUs (Intel Xeon).", "a stretch of the search for the lowest path, which is many r²SCAN relaxations and elastic bands, in our DFT code (107 atoms): 481 s on one H100.", "r²SCAN single points at the full cutoff, on the fine mesh with a search for lower electronic states, and on the coarse mesh, in our DFT code, 9 runs (107 to 108 atoms): 27 to 43 s each on one H100.", "single points in PBEsol, RPBE, optB86b-vdW, in our DFT code, 2 runs (107 to 108 atoms): 14 to 37 s each on one H100.", "a search for single sites' forms with the learned potential PET-OMat-S 1.0, which only proposes structures, 2 runs (107 to 108 atoms): 60 to 412 s each on 4 vCPUs (AMD EPYC).", "r²SCAN relaxations of one site, in our DFT code, 2 runs (107 to 108 atoms): 97 to 577 s each on 8 vCPUs (AMD EPYC, AMD EPYC 9755)."]}